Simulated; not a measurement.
{"formula": "V3Fe", "space_group": "Pm-3n", "property": "a calculation that gave no result", "of": {"calculation": "a slab", "settings": {"faces": 3, "most_electrons": 2100, "hybrid_electrons": 1200, "states": true, "thickness": 12, "hybrid": false}, "face": "(1 1 1)", "cut": "2 of 2"}, "method": {"name": "a slab, for the crystal as relaxed in r²SCAN", "program": "dft"}, "notes": ["Those differ slightly, which adds to the error of any difference between the runs, and can by itself fail a check.", "The remaining notes are on the crystal's structure and ground state.", "A real form can lie above another if it is made at high pressure or temperature. DFT can also misrank two forms, as r²SCAN puts rutile above anatase, and hcp Co above bcc.", "r²SCAN puts the magnetic metals Cr, Fe and Co too low in energy beside many of their compounds, so one that has been made can seem unstable, most of all where that element is among its competing phases.", "r²SCAN can give a metal moments that are too large, or that the real one lacks, and can choose the wrong order."], "structure": {"cell": {"a": 4.64}, "sites": [["V", "6c", 0.25, 0, 0.5], ["Fe", "2a", 0, 0, 0]], "relaxed_in": "r²SCAN", "starting_structure": "a calculated one from the Materials Project"}, "ground_state": {"method": "r²SCAN", "program": "dft", "energy_above_hull_meV_per_atom": 13, "magnetic_order": "antiferromagnetic"}, "notes_on_the_results": {"notes": ["The slab of (1 1 1) gave no values. A run needed more time or memory than it was given.", "The remaining notes are on the crystal's structure and ground state.", "The crystal lies 13 meV per atom above another structure of this formula, one built by analogy with a form of Mn₃Fe, in space group P4/mmm."]}, "run_times": {"this_calculation": ["The learned potential PET-OMat, first guess at the structure, which DFT may not use (16 atoms): 13 s on 4 vCPUs (AMD EPYC).", "The learned potential PET-OMat, screening and relaxations of candidate slabs, 4 runs (at most 96 atoms): from 30 s (1 face) to 79 s (5 faces) on 16 vCPUs (Intel Xeon), summing to 3.4 min.", "r²SCAN relaxation in a fixed cell, 3 runs (spin-polarised, cell with vacuum): from 6.5 min (48 atoms, 36 k-points, 8 steps) to 32 min (64 atoms, 24 k-points, 17 steps) on 16 vCPUs (AMD EPYC), summing to 64 min.", "r²SCAN single point, 7 runs (spin-polarised): from 2.1 min (32 atoms, 81 k-points, cell with vacuum) to 8.2 min (64 atoms, 54 k-points, cell with vacuum) on 16 vCPUs (AMD EPYC), summing to 33 min.", "r²SCAN relaxation in a fixed cell, unfinished (96 atoms, 18 k-points, spin-polarised, cell with vacuum): 5.5 h on 16 vCPUs (AMD EPYC).", "r²SCAN relaxation in a fixed cell, with its SCF unconverged, 3 runs (spin-polarised, cell with vacuum): from 8.0 min (32 atoms, 36 k-points) to 4.4 h (64 atoms, 24 k-points) on 16 vCPUs (AMD EPYC), summing to 7.1 h.", "r²SCAN relaxation in a fixed cell (32 atoms, 36 k-points, spin-polarised, cell with vacuum, 5 steps): 28 min on 32 vCPUs (AMD EPYC).", "r²SCAN relaxation in a fixed cell, out of memory (64 atoms, 24 k-points, spin-polarised, cell with vacuum): 6 s on 32 vCPUs (AMD EPYC).", "Together these used 242 vCPU-hours."]}}